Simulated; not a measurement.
{"formula": "SrGaIrO5", "space_group": "C2/c", "property": "band gap", "method": {"name": "HSE06, without phonons or spin–orbit coupling", "program": "dft", "known_error": "In our one test on a magnet of a 4d or 5d metal HSE06's gap was about 2 eV wider than the measured one, and in 44 magnetic insulators of 3d metals it missed by 0.7 eV on average."}, "notes": ["Whether the gap is direct is judged in the zone of the magnetic cell, which is twice as large as the crystal's primitive cell and folds its bands.", "Spin–orbit coupling, which is left out, may change this gap.", "An atomic sphere holds only a third to three quarters of a 4d or 5d ion's spin.", "The remaining notes are on the crystal's structure and ground state.", "The magnetic orders were compared without spin–orbit coupling, which is strong on Ir, and can change which is lowest.", "r²SCAN can choose the wrong magnetic order, or give one to a crystal that really has none."], "caution": "Some of these results are doubtful; see the notes after them.", "structure": {"cell": {"a": 6.779, "b": 9.277, "c": 7.281, "beta": 114.58}, "sites": [["Sr", "4e", 0, 0.3346, 0.25], ["Ga", "4e", 0, 0.6942, 0.25], ["Ir", "4a", 0, 0, 0], ["O", "4e", 0, 0.0705, 0.25], ["O", "8f", 0.0989, 0.2014, 0.5936], ["O", "8f", 0.2012, 0.4377, 0.9216]], "relaxed_in": "r²SCAN", "starting_structure": "a calculated one from the Alexandria database"}, "values": {"band_gap_eV": 1.52, "gap_type": "indirect, but nearly direct", "least_direct_gap_eV": 1.54, "band_gap_with_spin_orbit_eV": null, "sizes_of_the_largest_moments_within_atomic_spheres_μB": {"Ir": 0.85, "O": 0.13}}, "ground_state": {"method": "r²SCAN", "program": "dft", "energy_above_hull_meV_per_atom": 27, "band_gap_eV": 0.3, "band_gap_with_spin_orbit_eV": 0.26, "magnetic_order": "antiferromagnetic"}, "notes_on_the_results": {"notes": ["HSE06 can hold up moments and open a false gap in a compound of a 4d or 5d metal that is really a metal, as many ruthenates and molybdates are.", "HSE06 with spin–orbit coupling isn't set up here for magnets. The change that the coupling makes in r²SCAN would leave a gap of 1.48 eV, but what it does to this partly filled shell there needn't hold in HSE06.", "The remaining notes are on the crystal's structure and ground state.", "Against the structure on which the magnetic orders were first compared, the lowest one's relaxation shifts atoms by up to 0.10 Å.", "The ground state's band edges weren't searched for again with spin–orbit coupling, so its gap with that may be too wide.", "By the formula's charges, its Ir has four 5d electrons, and in an octahedron spin–orbit coupling usually leaves such an ion with no moment (J = 0). So the real crystal may well have no moments on Ir, and no order of them. In our tests K₂OsBr₆ and Ba₂YIrO₆ kept their moments even with the coupling, though both are really non-magnetic (Warzanowski et al., doi:10.1103/PhysRevB.108.125120, 2023; and Hammerath et al., arXiv:1707.06027, 2017)."]}, "run_times": {"this_property": ["HSE06 single point with band energies, 2 runs (32 atoms, 3×3×3 k-mesh, spin-polarised): 2.7 min (bands at 12 k-points) and 3.8 min (bands at 20 k-points) on 16 vCPUs (AMD EPYC)."]}}